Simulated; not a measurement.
{"formula": "ZrV2Ga4", "space_group": "I4/mmm", "property": "electric field gradients and quadrupole couplings", "method": {"name": "r²SCAN", "program": "dft", "known_error": "In our tests on 74 crystals, none a known magnet or with a U, 83 quadrupole couplings lay typically 10% from the measured ones, but small ones can be far off, and in four salts with nearly degenerate d orbitals Fe's Mössbauer splittings were mostly 1.6 to 3 times too large."}, "notes": ["The gradients are for atoms at rest. Vzz is the tensor's principal value of largest size. A coupling is the size of eQVzz/h, for the isotope's tabulated quadrupole moment Q (Stone, IAEA, INDC(NDS)-0833, 2021).", "The gradients are those of the magnetic state, whose order, uneven filling of the orbitals or slight distortion can give a site a gradient or an asymmetry that the structure's symmetry forbids. Where it makes a site's atoms differ, the largest is given. An NQR line leaves out the hyperfine field of that order, which would split it."], "caution": "Some of these results are doubtful; see the notes after them.", "structure": {"cell": {"a": 6.453, "c": 5.219}, "sites": [["Zr", "2a", 0, 0, 0], ["V", "4d", 0, 0.5, 0.25], ["Ga", "8h", 0.3032, 0.3032, 0]], "relaxed_in": "r²SCAN", "starting_structure": "a calculated one from the Materials Project"}, "values": {"sites": {"Zr": {"Vzz_1e21_V_per_m2": 7.02, "asymmetry": 0.0, "isotope": "91Zr", "quadrupole_coupling_size_MHz": 29.9, "highest_NQR_line_MHz": 8.96}, "V": {"Vzz_1e21_V_per_m2": -4.17, "asymmetry": 0.0, "isotope": "51V", "quadrupole_coupling_size_MHz": 5.24, "highest_NQR_line_MHz": 1.12}, "Ga": {"Vzz_1e21_V_per_m2": -5.65, "asymmetry": 0.38, "Vzz_axis": "at right angles to c", "isotope": "69Ga", "quadrupole_coupling_size_MHz": 23.4, "highest_NQR_line_MHz": 12.0}}}, "ground_state": {"method": "r²SCAN", "program": "dft", "energy_above_hull_meV_per_atom": 0, "magnetic_order": "antiferromagnetic"}, "notes_on_the_results": {"notes": ["By Löwdin's projections, Ga's p orbital along the axis of Vzz holds 0.89 electrons, and the two across it 0.78 each on average. These counts move charge from anions to cations, so they compare only between sites with like neighbours, and to about 0.03 electron. So small an imbalance says little about the gradient.", "At Zr and V, a coarser mesh of k-points may change the gradient by up to a quarter, or by 0.04 × 10²¹ V/m² where it is small.", "The remaining notes are on the crystal's structure and ground state.", "Only some starts reach its moments, and DFT often gives such a metal moments that the real one lacks, so this one's may not be real."]}, "run_times": {"this_property": ["r²SCAN single point with electric field gradients, 2 runs (14 atoms, spin-polarised): 10 s (384 k-points) and 36 s (864 k-points) on 16 vCPUs (AMD EPYC).", "r²SCAN single point (14 atoms, 384 k-points, spin-polarised): 17 s on 16 vCPUs (AMD EPYC).", "Together these used 17 vCPU-minutes."]}}